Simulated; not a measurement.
{"formula": "Eu", "space_group": "Cmme", "property": "relaxed structure and ground state", "method": {"name": "r²SCAN+D3", "program": "dft", "in_general": "The crystal is relaxed with density functional theory in a plane-wave PAW code, using r²SCAN+D3, with spin. That is r²SCAN, a meta-GGA functional, with the D3(BJ) correction for dispersion forces. DFT starts from a learned potential's guess (PET-MAD or PET-OMat) where that lies near the starting structure, and from the starting structure too where the guess goes far. A few collinear magnetic orders are tried wherever a moment survives, and the relaxation keeps the starting symmetry unless such an order lowers it. All this is at 0 K, for perfectly ordered crystals, without zero-point energy, spin–orbit coupling or a Hubbard U. D3 adds an attraction between pairs of atoms, whose strength goes by their elements and their numbers of neighbours. It is used with Becke–Johnson damping and without its three-body term. D4 has one, but its pair terms differ too, since they depend on charges and have other fitted numbers. In the binding between layers, chains or molecules, that difference outweighed the triples in about half of 38 crystals that we compared. For some elements the pairs' strength can change abruptly with the number of neighbours, which put steps of up to 75 meV per atom in the energies of their measured crystals as we scaled the cells. Such steps turned up with Cr, Mn, Fe, Co, Ni, Ge, Mo, Tc, Ru, Pd, In, Sn, W, Re, Tl and Pb, though seldom with some of them.", "caveats": ["r²SCAN puts Eu's filled 4f levels too high, which narrows the gap of a compound of divalent Eu or closes it, and its volume can be 5% too small. It also binds trivalent Eu too weakly, by about 0.6 eV for each Eu atom beyond its usual error, in our test against measurement."]}, "notes": ["r²SCAN puts Eu's filled 4f levels too high, which narrows the gap of a compound of divalent Eu or closes it, and its volume can be 5% too small. It also binds trivalent Eu too weakly, by about 0.6 eV for each Eu atom beyond its usual error, in our test against measurement."], "caution": "Some of these results are doubtful; see the notes after them.", "structure": {"cell": {"a": 4.524, "b": 6.093, "c": 6.073}, "sites": [["Eu", "4g", 0, 0.25, 0.235]], "relaxed_in": "r²SCAN+D3", "starting_structure": "a measured one from the Crystallography Open Database", "before_relaxation": {"space_group": "Im-3m", "cell": {"a": 4.551}, "sites": [["Eu", "2a", 0, 0, 0]]}}, "values": {"volume_Å3_per_atom": 41.85, "density_g_per_cm3": 6.03, "formation_energy_eV_per_atom": 0.0, "band_gap_eV": 0.0, "magnetic_order": "antiferromagnetic", "net_spin_moment_μB_per_formula_unit": 0.0, "largest_atomic_spin_moment_μB": 7.27}, "measured": ["Measured at 5 K, in space group Im-3m: a = 4.551 Å (Wyckoff, Crystal Structures, volume 1, 1963; COD 9008534). The relaxed volume is 11.2% smaller. The relaxed crystal is less symmetric than the measured one: its cell's shape differs by strains of up to 3.4%, and its atoms are displaced by up to 0.09 Å. The measured crystal has half as many atoms in its primitive cell."], "notes_on_the_results": {"notes": ["Relaxed Eu: space group Cmme, 2 atoms in the primitive cell, 41.85 Å³ per atom, 6.03 g/cm³", "The crystal began in space group Im-3m with 1 atom in the primitive cell, and lost some of that symmetry.", "Neighbours: Eu has 14 Eu at 3.64 to 4.52 Å.", "Formation energy: 0.000 eV per atom, from distorted bcc Eu (space group Cmme, antiferromagnetic in r²SCAN+D3).", "Magnetism: antiferromagnetic, with no net moment. Spins are parallel out to 3.79 Å, and opposed in all of the Eu–Eu pairs at 3.93 Å and in none at 4.17 Å. The spins form (001) layers 2.9 to 3.2 Å apart, two up and two down. In the usual cubic axes of the undistorted crystal, they are (110) layers. The moments within atomic spheres, whose radii are about 0.4 of each atom's shortest bond and so grow with it, are Eu ±7.27 μB.", "This is the lowest state found from five collinear starts. On the structure relaxed from parallel spins, rougher runs with fewer k-points give the states these energies in meV per Eu, by the share of Eu–Eu pairs that are opposed: this order (1/4 at 3.81 Å and 1/3 at 4.40 Å), −41; parallel, 0; half at 3.81 Å and 2/3 at 4.40 Å, +23; half at 3.81 Å and all at 4.40 Å, +43; all at 3.81 Å and none at 4.40 Å, +69. With each relaxed and with the full k-points, this state lies 58 meV per Eu below parallel spins.", "By our own fit to the orders' energies, the couplings compete. So a non-collinear order, which this search leaves out, is likely to be lower.", "Band gap (r²SCAN+D3): none, so it is a metal. The density of states at the Fermi level, averaged over about 0.1 eV, is 0.63 per eV per atom."]}, "run_times": {"this_calculation": ["The learned potential PET-OMat, first guess at the structure, which DFT may not use (1 atom): 11 s on 4 vCPUs (AMD EPYC).", "r²SCAN+D3 single point, 9 runs (spin-polarised): from 4 s (1 atom, 1,372 k-points, light settings) to 54 s (4 atoms, 432 k-points, light settings) on 4 vCPUs, summing to 3.6 min.", "r²SCAN+D3 relaxation, 2 runs (1 atom, spin-polarised): 39 s (13×13×13 k-mesh, 6 steps) and 54 s (18×18×18 k-mesh, 4 steps) on 4 vCPUs (Intel Xeon).", "r²SCAN+D3 relaxation, 5 runs (spin-polarised): from 46 s (4 atoms, 300 k-points, 13 steps) to 2.1 min (2 atoms, 2,916 k-points, 4 steps) on 16 vCPUs (AMD EPYC), summing to 6.7 min.", "r²SCAN+D3 single point with band energies (4 atoms, 1,440 k-points, bands at 262 k-points, spin-polarised): 31 s on 16 vCPUs (AMD EPYC).", "s-dftd3, D3 dispersion energies at several volumes (4 atoms): 1 s on 4 vCPUs (AMD EPYC).", "Together these used 2.3 vCPU-hours."]}}